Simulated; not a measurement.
{"formula": "MnMoO4", "space_group": "I-4", "property": "phonon spectrum", "method": {"name": "harmonic phonons by finite displacements in r²SCAN+U+rVV10", "program": "Our DFT code for the forces and phonopy 4.13 for the interpolation, with our own scripts for the force constants and sums", "known_error": "In our tests of r²SCAN, 11 of 136 crystals with a measured structure had an imaginary mode, and in 7 crystals whose lowest mode was at 20i to 73i cm⁻¹, VASP's lay within 9 cm⁻¹ of it."}, "notes": ["Its magnetic state has less symmetry than its space group, as has any distortion that comes with it, which can split modes, and where it makes two kinds of one named point, the softer is listed.", "The LO–TO splitting is from Born charges and ε∞ found by perturbation theory in our DFT code with PBEsol+U, on the crystal as relaxed in PBEsol+U, with a U of 3.9 eV on Mn and 4.38 eV on Mo, so the longitudinal modes and the highest frequency are less sure than the rest.", "The zone's boundary is listed only where a wave doubles the cell.", "A negative frequency is an imaginary one.", "Wavevectors q are in the reciprocal axes of the conventional cell.", "The remaining notes are on the crystal's structure and ground state.", "In our tests on oxides of divalent Mn or Ni, the gap in r²SCAN with a U was mostly too narrow, by up to 1.8 eV.", "r²SCAN+U+rVV10 can choose the wrong magnetic order, or give one to a crystal that really has none."], "caution": "Some of these results are doubtful; see the notes after them.", "values": {"has_imaginary_modes": null, "highest_frequency_cm-1": 973, "optical_frequencies_at_gamma_cm-1": [4, 6, 15, 239, 239, 241, 290, 291, 336, 336, 337, 862, 862, 862, 970], "frequencies_at_zone_boundary_cm-1": {"q = (0, 0, 1)": [-8, -7, 98, 104, 104, 146, 226, 227, 232, 277, 302, 330, 330, 333, 866, 866, 966, 972], "q = (1/2, 1/2, 0)": [-8, -8, 98, 104, 104, 146, 226, 227, 232, 277, 302, 329, 330, 333, 866, 866, 966, 972], "q = (1/2, 0, 1/2)": [-6, -6, 7, 101, 102, 140, 227, 231, 232, 286, 288, 332, 332, 346, 863, 863, 960, 972]}, "dispersion_cm-1": {"(ζ, 0, 0)": {"ζ = 0": [0, 0, 0, 4, 6, 15, 239, 240, 268, 290, 291, 336, 337, 337, 862, 862, 957, 970], "ζ = 1/6*": [-26, 17, 28, 32, 33, 50, 238, 239, 263, 290, 291, 335, 336, 338, 861, 863, 957, 971], "ζ = 1/4*": [-25, 26, 37, 43, 49, 73, 237, 238, 257, 289, 291, 333, 335, 340, 862, 864, 958, 971], "ζ = 1/2*": [-14, 61, 73, 76, 88, 121, 232, 233, 236, 287, 288, 324, 331, 345, 863, 868, 958, 971], "ζ = 3/4*": [-13, 75, 85, 98, 104, 135, 224, 229, 235, 281, 293, 322, 330, 343, 865, 870, 962, 971], "ζ = 1": [-8, -7, 98, 104, 104, 146, 226, 227, 232, 277, 302, 330, 330, 333, 866, 866, 966, 972]}, "(ζ, ζ, 0)": {"ζ = 0": [0, 0, 0, 4, 6, 15, 239, 241, 267, 290, 291, 336, 336, 337, 862, 862, 957, 970], "ζ = 1/8*": [-23, -19, 29, 32, 37, 45, 238, 239, 264, 289, 292, 335, 335, 336, 862, 863, 957, 971], "ζ = 1/4*": [-27, -21, 61, 64, 69, 85, 235, 236, 255, 284, 296, 332, 332, 335, 863, 864, 960, 972], "ζ = 3/8*": [-22, -10, 89, 92, 93, 125, 230, 230, 241, 279, 300, 330, 330, 334, 865, 866, 964, 972], "ζ = 1/2": [-8, -7, 98, 104, 104, 146, 226, 227, 232, 277, 302, 330, 330, 333, 866, 866, 966, 972]}, "(0, 0, ζ)": {"ζ = 0": [0, 0, 0, 4, 6, 15, 239, 241, 267, 290, 291, 336, 336, 337, 862, 862, 957, 970], "ζ = 1/4*": [-12, 8, 35, 38, 39, 53, 238, 239, 263, 289, 293, 335, 336, 336, 862, 863, 958, 971], "ζ = 1/2*": [-18, 15, 68, 69, 70, 98, 234, 235, 252, 284, 296, 333, 333, 334, 863, 865, 960, 973], "ζ = 7/12*": [-19, 16, 77, 78, 80, 111, 232, 233, 248, 283, 298, 332, 333, 333, 863, 866, 961, 973], "ζ = 3/4*": [-18, 15, 90, 94, 95, 132, 229, 230, 239, 279, 300, 330, 331, 333, 864, 867, 964, 973], "ζ = 1": [-8, -7, 98, 104, 104, 146, 226, 227, 232, 277, 302, 330, 330, 333, 866, 866, 966, 972]}}, "density_of_states": {"bin_width_cm-1": 50, "percent_of_modes": [9, 15, 7, 0, 16, 12, 17, 0, 0, 0, 0, 0, 0, 0, 0, 0, 0, 11, 0, 11], "percent_imaginary": 2.7}, "mean_frequency_cm-1": null, "zero_point_energy_meV_per_atom": null, "vibrational_entropy_J_per_K_mol_atoms": null, "isochoric_heat_capacity_J_per_K_mol_atoms": null}, "measured": ["Measured on MnMoO4 (C2/m): highest zone-centre phonon 944 cm⁻¹ (powder, Raman spectroscopy)."], "structure": {"cell": {"a": 6.145, "c": 8.688}, "sites": [["Mn", "2a", 0, 0, 0], ["Mo", "2c", 0, 0.5, 0.25], ["O", "8g", 0.0057, 0.2657, 0.1328]], "relaxed_in": "r²SCAN+U+rVV10 (U = 1.7 eV on Mn and 2.7 eV on Mo)", "starting_structure": "a calculated one from the Alexandria database"}, "ground_state": {"method": "r²SCAN+U+rVV10", "program": "our DFT code", "energy_above_hull_meV_per_atom": 168, "magnetic_order": "antiferromagnetic"}, "notes_on_the_results": {"notes": ["The force constants are from frozen waves at 6 distinct wavevectors, on a superlattice that is at least 12 Å across. One more wave was calculated, where the interpolation was imaginary. 8 further waves were calculated apart, and the interpolation doesn't use them.", "It isn't settled whether any mode is imaginary. The lowest calculated mode is 8i cm⁻¹ at the zone-boundary point q = (0, 0, 1). That mode's stiffness is within the calculation's noise of zero. It has 54% of its kinetic energy on O, 29% on Mo and 17% on Mn, and moves the atoms mostly perpendicular to c. O moves furthest.", "The optical frequencies at Γ are without the shift of the longitudinal modes, which takes none above the highest.", "The sums over the modes don't count as values, since they need every mode to be real, which is in doubt. With every imaginary mode, which is 2.7% of all, taken as a real one of the same size, the sums over the zone give a mean frequency of 353 cm⁻¹, a zero-point energy of 65.7 meV per atom, and at 298 K an entropy of 28.2 and a heat capacity of 19.0 J/(K·mol of atoms). The lowest gap in the spectrum runs from 147 to 222 cm⁻¹.", "The forces are those of its calculated antiferromagnetic order at 0 K.", "The dispersion's lines are in the reciprocal axes of the conventional cell, and run from Γ up to the wave that doubles the primitive cell. A point with * is interpolated, which is least sure for the lowest branches, and can make a real mode imaginary. At ζ = 0 the longitudinal modes have their shift for that direction. A mode with * that lies below the lowest calculated one may be the interpolation's own error. The moments make some equivalent directions unlike. Each line is only one of those, and its indices don't say which. Here the interpolation may well make the lowest modes too soft.", "The remaining notes are on the crystal's structure and ground state.", "The crystal's structure is within 0.1 Å of space group F-43m.", "The crystal lies 168 meV per atom above another structure of this formula, one from the Materials Project in space group P2/c.", "Another structure of this formula, a measured one (COD 1527061) in space group C2/m, lies 120 meV per atom below the crystal."]}, "run_times": {"this_property": ["Our DFT code, r²SCAN+U+rVV10 single point, 293 runs (spin-polarised): from 10 s (12 atoms, 54 k-points) to 2.9 min (36 atoms, 15 k-points) on 16 vCPUs, summing to 5.8 h.", "Our DFT code, PBEsol+U single point (12 atoms, 30 k-points, spin-polarised): 22 s on 4 vCPUs (Intel Xeon).", "Our DFT code, PBEsol+U relaxation, 2 runs (12 atoms, spin-polarised): 13 s (108 k-points, 2 steps) and 20 s (30 k-points, 8 steps) on 16 vCPUs (Intel Xeon).", "Our DFT code, PBEsol+U single point with band energies, 2 runs (12 atoms, 108 k-points, spin-polarised): 25 s (bands at 33 k-points) and 32 s (bands at 77 k-points) on 16 vCPUs (Intel Xeon).", "Our DFT code, PBEsol+U DFPT permittivity and Born charges with their ground state (12 atoms, 30 k-points, further k-points of its own for the field's response, spin-polarised): 46 s on 16 vCPUs (Intel Xeon).", "phonopy, phonon spectrum and thermal properties from given force constants (6 atoms): 2 s on 4 vCPUs (AMD EPYC).", "phonopy, phonon density of states from given force constants (6 atoms): 2 s on 4 vCPUs (AMD EPYC).", "phonopy, phonon dispersion from given force constants (6 atoms): 1 s on 4 vCPUs (AMD EPYC).", "Together these used 94 vCPU-hours."]}}